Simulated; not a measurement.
{"formula": "CdIn4As4Se", "space_group": "R3m", "property": "quasiparticle band gap", "method": {"name": "G₀W₀ from HSE06, without phonons or spin–orbit coupling, but for the values that name the coupling", "program": "dft", "known_error": "In our tests on six crystals whose gaps in r²SCAN are too narrow to start from, G₀W₀ from HSE06 without spin–orbit coupling was 0.1 to 0.5 eV wider than the measured gap."}, "notes": ["For the gap with spin–orbit coupling, each band edge is moved as the coupling moves it in r²SCAN.", "The DFT code gives the quasiparticle levels, and our own scripts extrapolate them in plane waves and k-points and interpolate them onto a denser mesh of k-points."], "structure": {"cell": {"a": 4.299, "c": 52.852}, "sites": [["Cd", "3a", 0, 0, 0], ["In", "3a", 0, 0, 0.1983], ["In", "3a", 0, 0, 0.3986], ["In", "3a", 0, 0, 0.5978], ["In", "3a", 0, 0, 0.7984], ["As", "3a", 0, 0, 0.049], ["As", "3a", 0, 0, 0.2484], ["As", "3a", 0, 0, 0.4488], ["As", "3a", 0, 0, 0.8486], ["Se", "3a", 0, 0, 0.6474]], "relaxed_in": "r²SCAN+rVV10", "starting_structure": "a calculated one, made by putting other elements into a structure from the Materials Project or the Crystallography Open Database and relaxing it with the learned potential PET-OMat"}, "values": {"band_gap_eV": 0.51, "gap_type": "direct", "valence_top_at": "Γ", "conduction_bottom_at": "Γ", "least_direct_gap_eV": 0.51, "numerical_error_eV": 0.06, "quasiparticle_weight_at_valence_top": 0.74, "quasiparticle_weight_at_conduction_bottom": 0.76, "gap_between_the_same_states_in_HSE06_eV": 0.44, "gap_between_the_same_states_with_bare_exchange_eV": 4.8, "band_gap_with_spin_orbit_eV": 0.41, "least_direct_gap_with_spin_orbit_eV": 0.41}, "ground_state": {"method": "r²SCAN+rVV10", "program": "dft", "energy_above_hull_meV_per_atom": 8, "band_gap_eV": 0.14, "magnetic_order": "none"}, "notes_on_the_results": {"notes": ["On 49 k-points, with the screening and the empty bands cut off at 100 eV, G₀W₀'s gap is an unconverged 0.55 eV. Extrapolating the mesh, from 25 and 49 points, changes that by +0.02 eV. Extrapolating the basis, by runs with harder PAW files and cutoffs of up to 260 eV on a coarser mesh, and by a remainder that is fitted to higher cutoffs in small cells, changes it by −0.07 eV. The numerical error is about ±0.06 eV, mostly from the basis.", "With the coupling, r²SCAN's least direct gap is 0.06 eV. Its bands are taken not to be inverted, since the states on the gap's two sides don't exchange their weights on the elements."]}, "run_times": {"this_property": ["G₀W₀@HSE06 quasiparticle energies with their ground state, 4 runs (10 atoms): from 33 s (4 k-points, 779 bands, 105 eV screening cutoff) to 62 s (4 k-points, 2,775 bands, 260 eV screening cutoff) on 16 vCPUs (AMD EPYC), summing to 3.2 min.", "G₀W₀@HSE06 quasiparticle energies with their ground state (10 atoms, 49 k-points, 714 bands, 100 eV screening cutoff): 55 s on 60 vCPUs (Intel Xeon).", "G₀W₀@HSE06 quasiparticle energies with their ground state (10 atoms, 4 k-points, 714 bands, 100 eV screening cutoff): 22 s on 4 vCPUs (AMD EPYC).", "r²SCAN+rVV10 single point with band energies (10 atoms, 100 k-points, bands at 7 k-points): 13 s on 4 vCPUs (AMD EPYC).", "r²SCAN single point, 2 runs (10 atoms): 9 s (49 k-points) and 22 s (169 k-points) on 4 vCPUs (AMD EPYC).", "r²SCAN single point with band energies, 4 runs (10 atoms): from 14 s (100 k-points, bands at 8 k-points) to 24 s (100 k-points, bands at 55 k-points) on 4 vCPUs, summing to 69 s.", "r²SCAN+SOC single point with band energies, 2 runs (10 atoms, 64 k-points): 16 s (with a search for the band edges over many further k-points) and 18 s (bands at 7 k-points) on 16 vCPUs (AMD EPYC).", "Together these used 2.1 vCPU-hours."]}}